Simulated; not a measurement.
{"formula": "TeO2", "space_group": "Pbca", "property": "core-level binding energy in X-ray photoemission", "of": {"line": "O 1s"}, "method": {"name": "HSE06 without the valence electrons' spin–orbit coupling, with a core electron taken out of one atom in a supercell of 96 atoms, and the valence electrons relaxed (ΔSCF)", "program": "dft", "known_error": "In our tests without moments, this calculation in HSE06 missed 25 measured lines of B to Ti by 0.45 eV on average, mostly on the low side."}, "notes": ["The hole leaves the supercell charged. The DFT code adds 0.37 eV for its periodic images, with the electrons' permittivity of 4.2 to 5.6 that it gives in r²SCAN.", "Counted from the valence band's top, an energy tells as much of that top as of the atom's charge, and a spectrum that is counted from the Fermi level would lie higher.", "The sites of O are numbered as the structure lists them, and a value without a site is the mean over its atoms.", "The energies are the calculation's own, with no measured line to set their scale. In the supercell, the DFT code's search for a lower state of the electrons was off. Satellites, vibrations and surfaces are left out.", "The remaining notes are on the crystal's structure and ground state.", "A real form can lie above another if it is made at high pressure or temperature. DFT can also misrank two forms, as r²SCAN puts rutile above anatase, and hcp Co above bcc.", "The gap in r²SCAN+rVV10 is typically 20 to 30% too narrow, by our tests."], "values": {"binding_energy_from_the_valence_band_top_eV": 527.83, "binding_energy_from_the_valence_band_top_by_site_eV": {"O1": 527.83, "O2": 527.83}, "counted_from": "the valence band's top"}, "structure": {"cell": {"a": 5.359, "b": 5.61, "c": 12.159}, "sites": [["Te", "8c", 0.0205, 0.123, 0.1177], ["O", "8c", 0.139, 0.1697, 0.9715], ["O", "8c", 0.2137, 0.0808, 0.6666]], "relaxed_in": "r²SCAN+rVV10", "starting_structure": "a measured one from the Crystallography Open Database"}, "ground_state": {"method": "r²SCAN+rVV10", "program": "dft", "energy_above_hull_meV_per_atom": 7, "magnetic_order": "none"}, "notes_on_the_results": {"notes": ["The same calculation in plain r²SCAN gives a mean of 528.99 eV. Part of that difference is the core's own, and alike in all of the element's crystals.", "The remaining notes are on the crystal's structure and ground state.", "The crystal lies 7 meV per atom above another structure of this formula, a measured one (COD 1530871) in space group P4_32_12, whose strongest bonds, judged by their lengths, form a three-dimensional network."]}, "run_times": {"this_property": ["HSE06 single point (24 atoms, 16 k-points): 14 s on 16 vCPUs (AMD EPYC).", "r²SCAN DFPT permittivity and Born charges with their ground state (24 atoms, 60 k-points, further k-points of its own for the field's response): 23 s on 16 vCPUs (AMD EPYC).", "pydefect, image-charge correction: 1 s on 4 vCPUs (Intel Xeon).", "HSE06 ΔSCF core-level binding energy from a ground state and a spin-polarised core-hole run, 2 runs (96 atoms, 4 k-points): 31 to 55 min each on 32 vCPUs.", "r²SCAN+rVV10 single point (24 atoms, 16 k-points): 5 s on 4 vCPUs (AMD EPYC).", "r²SCAN single point (24 atoms, 16 k-points): 5 s on 4 vCPUs (AMD EPYC).", "r²SCAN ΔSCF core-level binding energy from a ground state and a spin-polarised core-hole run, 2 runs (96 atoms, 4 k-points): 66 to 74 s each on 16 vCPUs (AMD EPYC).", "Together these used 47 vCPU-hours."]}}